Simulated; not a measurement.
{"formula": "InSbSe", "space_group": "Cm", "property": "spin–orbit splittings at the band edges", "method": {"name": "r²SCAN with spin–orbit coupling", "program": "dft", "known_error": "In our tests on 11 semiconductors with no atom heavier than tellurium, r²SCAN's split-off energies were typically 5% under the measured ones (in Carrier and Wei, arXiv:cond-mat/0403409), while its gaps are usually too narrow, and its spin splittings have had only one test against measurement (Sakano et al., arXiv:1205.3005)."}, "notes": ["The bands, and so the gap, were made self-consistent with spin–orbit coupling, with no atom moved.", "Coordinates of k are in the reciprocal axes of the conventional cell.", "The remaining notes are on the crystal's structure and ground state.", "Without spin–orbit coupling, a narrow gap in r²SCAN+rVV10 of a compound of Sb, Te, Hg or Tl can be too wide as well as too narrow."], "values": {"r²SCAN_gap_without_the_coupling_eV": 0.86, "r²SCAN_gap_with_the_coupling_eV": 0.77, "valence_top_at": "near k = (0.54, 0.03, −0.1)", "conduction_bottom_at": "near k = (0.58, 0, 0.08)", "valence_spin_splitting_meV": 32, "conduction_spin_splitting_meV": 99}, "structure": {"cell": {"a": 12.872, "b": 4.129, "c": 7.381, "beta": 115.65}, "sites": [["In", "2a", 0, 0, 0], ["In", "2a", 0.2273, 0, 0.6477], ["Sb", "2a", 0.2315, 0, 0.0343], ["Sb", "2a", 0.8854, 0, 0.2563], ["Se", "2a", 0.4497, 0, 0.7414], ["Se", "2a", 0.6363, 0, 0.4209]], "relaxed_in": "r²SCAN+rVV10", "starting_structure": "a calculated one from the Alexandria database"}, "ground_state": {"method": "r²SCAN+rVV10", "program": "dft", "energy_above_hull_meV_per_atom": 31, "magnetic_order": "none"}, "notes_on_the_results": {"notes": ["Without the coupling, neither edge is a threefold level that lies clear of the other bands, so no split-off energy is given.", "Spins at the valence edge: the band's two branches lie 32 meV apart. The edge is a valley away from the k-points at which time reversal makes them meet, so it has no linear coefficient. Of such points the band comes nearest to the edge at Γ, 26 meV lower, near which its branches part by 2αk, with α of 0.29 eV Å along [0 1 0], 0.09 along [0 0 1], and next to nothing at right angles to both.", "Spins at the conduction edge: the band's two branches lie 99 meV apart, with their spins along [0 1 0]. The edge is a valley away from the k-points at which time reversal makes them meet, so it has no linear coefficient. Of such points the band comes nearest to the edge at the zone-boundary point k = (1, 0, 0), 207 meV higher, near which its branches part by 2αk, with α of 0.69 eV Å along [1 0 0], 0.32 along [0 1 0], and next to nothing at right angles to both."]}, "run_times": {"this_property": ["r²SCAN single point, 2 runs (6 atoms): 9 s (60 k-points) and 15 s (200 k-points) on 4 vCPUs (AMD EPYC).", "r²SCAN single point with band energies, 3 runs (6 atoms, 60 k-points): from 12 s (bands at 33 k-points) to 20 s (bands at 106 k-points) on 4 vCPUs (AMD EPYC), summing to 46 s.", "r²SCAN+SOC single point with band energies (6 atoms, 60 k-points, with a search for the band edges over many further k-points): 31 s on 16 vCPUs (AMD EPYC).", "Together these used 13 vCPU-minutes."]}}